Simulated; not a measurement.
{"formula": "CaLa2PdO6", "space_group": "P2_1/c", "property": "electronic permittivity and Born charges", "method": {"name": "HSE06 perturbation theory, with the ions held, on the structure from r²SCAN", "program": "dft", "known_error": "In our tests of HSE06 on 19 crystals without moments, the electronic permittivity was typically 2% from the measured one, and at worst 35% too low."}, "notes": ["The indices and the reflectance, at normal incidence, hold well below the gap and above the vibrations, and the polarisability is by Clausius and Mossotti's relation. A single permittivity is a mean over directions, and the single index and the reflectance follow from the mean electronic permittivity. The principal indices are listed lowest first, and the birefringence is their spread.", "Tensors have x along a and y in the plane of a and b, and a Born tensor is that of the atom at its site's listed position, with a row for each direction of the field. An element's sites are numbered in the structure's order.", "The structure's stability wasn't tested in HSE06.", "The remaining notes are on the crystal's structure and ground state.", "In our tests on compounds of Rh, Ir, Pd, Pt or Au with oxygen or a halogen, the gap in r²SCAN was typically 30 to 50% narrower than HSE06's, which may itself be too wide."], "values": {"electronic_permittivity": 4.85, "refractive_index": 2.2, "principal_refractive_indices": [2.18, 2.211, 2.215], "birefringence": 0.035, "reflectance_below_the_gap": 0.141, "electronic_polarisability_Å3_per_formula_unit": 18.3, "electronic_permittivity_tensor": [[4.86, 0, -0.05], [0, 4.9, 0], [-0.05, 0, 4.78]], "born_charges_e": [{"site": "Ca", "mean": 2.86, "tensor": [[2.78, -0.28, 0.43], [0.22, 2.97, 0.12], [-0.3, 0.21, 2.82]]}, {"site": "La", "mean": 4.18, "tensor": [[4.34, -0.28, -0.37], [-0.32, 4.25, 0.07], [0.16, 0.48, 3.95]]}, {"site": "Pd", "mean": 2.88, "tensor": [[2.89, -0.09, 0.08], [-0.25, 2.83, -0.16], [-0.18, 0.06, 2.92]]}, {"site": "O1", "mean": -2.37, "tensor": [[-2.37, -0.32, -0.52], [-0.37, -1.85, 0.31], [-0.55, 0.21, -2.87]]}, {"site": "O2", "mean": -2.33, "tensor": [[-2.75, 0.42, 0.28], [0.44, -2.25, -0.1], [0.32, 0, -2.0]]}, {"site": "O3", "mean": -2.35, "tensor": [[-2.06, -0.47, 0.35], [-0.42, -3.05, 0.59], [0.3, 0.56, -1.94]]}]}, "structure": {"cell": {"a": 5.681, "b": 5.91, "c": 9.891, "beta": 124.59}, "sites": [["Ca", "2a", 0, 0, 0], ["La", "4e", 0.2649, 0.0558, 0.749], ["Pd", "2d", 0.5, 0, 0.5], ["O", "4e", 0.1606, 0.0402, 0.267], ["O", "4e", 0.266, 0.6868, 0.0523], ["O", "4e", 0.379, 0.2171, 0.06]], "relaxed_in": "r²SCAN", "starting_structure": "a calculated one from the Alexandria database"}, "ground_state": {"method": "r²SCAN", "program": "dft", "energy_above_hull_meV_per_atom": 0, "magnetic_order": "none"}, "run_times": {"this_property": ["HSE06 single point (20 atoms, 18 k-points): 32 s on 16 vCPUs (Intel Xeon).", "HSE06 DFPT permittivity and Born charges with their ground state (20 atoms, 18 k-points, further k-points of its own for the field's response): 2.0 min on 16 vCPUs (Intel Xeon).", "Together these used 41 vCPU-minutes."]}}